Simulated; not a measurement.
{"formula": "Pb2V2O5(SeO3)2", "space_group": "P-1", "property": "relaxed structure and ground state", "method": {"name": "PBEsol", "program": "dft", "in_general": "The crystal is relaxed with density functional theory in a plane-wave PAW code, using PBEsol, a GGA functional, with spin. DFT starts from a learned potential's guess (PET-MAD or PET-OMat) where that lies near the starting structure, and from the starting structure too where the guess goes far. A few collinear magnetic orders are tried wherever a moment survives, and the relaxation keeps the starting symmetry unless such an order lowers it. All this is at 0 K, for perfectly ordered crystals, without zero-point energy, spin–orbit coupling, a Hubbard U or long-range dispersion forces.", "caveats": ["Spin–orbit coupling, which is left out, may narrow this gap. In our tests on 186 insulators with lead, pooled over methods from PBE and r²SCAN to hybrids and G₀W₀, it took 0.3 eV off the gap in the median, and up to 1.4."]}, "structure": {"cell": {"a": 6.813, "b": 7.153, "c": 9.799, "alpha": 96.85, "beta": 93.19, "gamma": 95.62}, "sites": [["Pb", "2i", 0.129, 0.4519, 0.2544], ["Pb", "2i", 0.1739, 0.1449, 0.898], ["V", "2i", 0.3353, 0.9447, 0.246], ["V", "2i", 0.3414, 0.8385, 0.5496], ["Se", "2i", 0.3367, 0.6596, 0.9495], ["Se", "2i", 0.3398, 0.4028, 0.5978], ["O", "2i", 0.1171, 0.7496, 0.9219], ["O", "2i", 0.121, 0.7256, 0.5308], ["O", "2i", 0.1347, 0.7831, 0.2242], ["O", "2i", 0.2271, 0.4009, 0.7475], ["O", "2i", 0.2578, 0.1243, 0.1752], ["O", "2i", 0.2707, 0.4691, 0.0371], ["O", "2i", 0.3324, 0.0249, 0.4337], ["O", "2i", 0.3653, 0.9728, 0.709], ["O", "2i", 0.4473, 0.7035, 0.3685], ["O", "2i", 0.4544, 0.8219, 0.0877], ["O", "2i", 0.4673, 0.6313, 0.6228]], "relaxed_in": "PBEsol", "starting_structure": "a measured one from the Crystallography Open Database", "before_relaxation": {"space_group": "P-1", "cell": {"a": 6.832, "b": 7.181, "c": 9.857, "alpha": 96.03, "beta": 93.66, "gamma": 95.45}, "sites": [["Pb", "2i", 0.1366, 0.4492, 0.2531], ["Pb", "2i", 0.1778, 0.1435, 0.8967], ["V", "2i", 0.3343, 0.9421, 0.2479], ["V", "2i", 0.3427, 0.8411, 0.5517], ["Se", "2i", 0.3335, 0.6621, 0.953], ["Se", "2i", 0.3416, 0.403, 0.6021], ["O", "2i", 0.1173, 0.7511, 0.9223], ["O", "2i", 0.1202, 0.7345, 0.5298], ["O", "2i", 0.1332, 0.785, 0.2276], ["O", "2i", 0.2287, 0.3922, 0.7468], ["O", "2i", 0.2608, 0.1207, 0.175], ["O", "2i", 0.2685, 0.4733, 0.0389], ["O", "2i", 0.3345, 0.0283, 0.4327], ["O", "2i", 0.3615, 0.972, 0.7088], ["O", "2i", 0.4472, 0.7025, 0.3676], ["O", "2i", 0.451, 0.8193, 0.0872], ["O", "2i", 0.4632, 0.6279, 0.6275]]}}, "values": {"volume_Å3_per_atom": 13.85, "density_g_per_cm3": 6.0, "formation_energy_eV_per_atom": -1.613, "band_gap_eV": 2.37, "least_direct_gap_eV": 2.45, "magnetic_order": "none"}, "measured": ["Measured at an unlisted temperature: a = 6.832 Å, b = 7.181 Å, c = 9.857 Å, α = 96.03°, β = 93.66° and γ = 95.45° (Li et al., Inorganic Chemistry, 2010; COD 4315913). The relaxed volume is 1.4% smaller. In the measured cell, the relaxed fractional coordinates put every atom within 0.07 Å of its measured place."], "notes_on_the_results": {"notes": ["Relaxed Pb₂V₂O₅(SeO₃)₂: space group P-1, 34 atoms in the primitive cell, 13.85 Å³ per atom, 6.00 g/cm³", "Neighbours: Pb1 has 6 O at 2.40 to 2.77 Å [3 more O at 3.08 to 3.15 Å]. Pb2 has 8 O at 2.49 to 2.86 Å [1 more O at 3.35 Å]. V1 has 6 O (5 at 1.65 to 2.07 and 1 at 2.38 Å) [VO₆ octahedron, uneven bonds, angles 72 to 103°]. V2 has 6 O at 1.62 to 2.33 Å [VO₆ octahedron, uneven bonds, angles 77 to 108°]. Se1 and Se2 have 3 O at 1.69 to 1.77 Å [SeO₃ trigonal pyramid]. O1 has 1 Se at 1.71 Å and 3 Pb (1 at 2.55, 1 at 2.82 and 1 at 2.86 Å). O2 has 1 V at 1.62 Å. O3 and O5 have 1 V at 1.65 to 1.69 Å and 2 Pb at 2.42 to 2.77 Å. O4 and O6 have 1 Se at 1.69 to 1.73 Å and 2 Pb at 2.40 to 2.74 Å. O7 has 3 V (1 at 1.85, 1 at 1.86 and 1 at 2.33 Å, the nearest two 116° apart). O8 has 2 V at 1.72 and 2.07 Å (107° apart) and 1 Pb at 2.59 Å. O9 has 1 Se at 1.74 Å, 2 V at 2.11 and 2.38 Å and 1 Pb at 2.77 Å. O10 has 1 Se at 1.77 Å, 1 V at 1.95 Å (Se–O–V 128°) and 1 Pb at 2.51 Å. O11 has 1 Se at 1.76 Å and 1 V at 1.97 Å (Se–O–V 119°). The shortest V–V distance is 3.06 Å, Pb–V 3.64 Å and Pb–Pb 3.80 Å.", "Formation energy: −1.613 eV per atom, from fcc Pb (space group Fm-3m), bcc V (space group Im-3m), trigonal Se (space group P3_121) and O₂ molecules.", "Magnetism: no moments survive from a start with parallel spins.", "Band gap (PBEsol): 2.37 eV, indirect, from a point near k = (0.27, 0.08, −0.44) to a point near k = (−0.42, 0.4, 0.35). The least direct gap is 2.45 eV, at a point near k = (−0.53, 0.33, 0.41). Spin–orbit coupling, which is left out, may narrow this gap. In our tests on 186 insulators with lead, pooled over methods from PBE and r²SCAN to hybrids and G₀W₀, it took 0.3 eV off the gap in the median, and up to 1.4. Here k is in the reciprocal axes of the conventional cell."]}, "run_times": {"this_calculation": ["The learned potential PET-OMat, first guess at the structure, which DFT may not use (34 atoms): 12 s on 4 vCPUs (AMD EPYC).", "PBEsol single point, 2 runs (34 atoms): 9 s (24 k-points, spin-polarised) and 14 s (96 k-points) on 16 vCPUs (AMD EPYC).", "PBEsol relaxation (34 atoms, 24 k-points, 9 steps): 14 s on 16 vCPUs (AMD EPYC).", "PBEsol single point with band energies, 4 runs (34 atoms, 24 k-points): from 14 s (bands at 46 k-points) to 17 s (bands at 45 k-points) on 16 vCPUs, summing to 63 s.", "Together these used 27 vCPU-minutes."]}}